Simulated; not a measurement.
{"formula": "Y3Cu5Al6", "space_group": "Pmmn", "property": "orbital make-up of the electronic states", "method": {"name": "r²SCAN, with Löwdin's projections of the states", "program": "our DFT code", "known_error": "In our tests on 61 crystals, our DFT code and VASP agreed within 0.05 eV on a centre and 1 point on a share nine times in ten, but another choice of orbitals often changes a share by 10 to 60% of itself, and typically moves a centre by 0.1 eV, or by 0.3 for an early metal's d and 0.7 for a metal's p."}, "notes": ["Our DFT code projects the states on free atoms' orbitals, made orthogonal by Löwdin's method, and our own script averages over energy, so counts and shares are approximate.", "A shell's centre is the mean energy of the middle 80% of its filled states, over all its element's atoms, and its marks are the means around their 10% and 90% points. Its count includes its share of the bonds, so a formally empty shell has one too.", "Energies are from the Fermi level, and states are counted down to −12 eV, or −17 for Y 4d and Al 3p. A shell may have gaps between its marks, so its centre is a mean and needn't be a level. Weight in a distant band can pull a mark far out, and the centre too.", "Densities of states are of both spins, and are converged to about 5%, except beside narrow peaks and in dips. Those at the Fermi level are averaged over about 0.1 eV, so beside a steep edge they take in its tail.", "The rest of the states lies in shells that aren't named, such as most elements' outer s, or in no orbital, as between the atoms. Most metals' empty p shells aren't projected on, so their neighbours' counts and shares take in part of that weight.", "The d shell of Y is wide enough to take in part of the neighbours' states, so its weight in the filled states and at the Fermi level can be too high."], "values": {"filled_shells": {"Y 4d": {"electrons_per_atom": 2.3, "centre_eV": -2.42, "lower_mark_eV": -5.9, "upper_mark_eV": -0.3}, "Cu 3d": {"electrons_per_atom": 9.7, "centre_eV": -3.62, "lower_mark_eV": -4.3, "upper_mark_eV": -2.8}, "Al 3p": {"electrons_per_atom": 2.5, "centre_eV": -3.05, "lower_mark_eV": -6.7, "upper_mark_eV": -0.6}}, "states_at_the_fermi_level_per_eV_per_atom": 0.36, "mean_states_per_eV_per_atom_in_ranges_from_the_fermi_level": {"−1.5 to 0 eV": 0.47, "−0.3 to 0 eV": 0.35, "0 to 0.3 eV": 0.43, "0 to 1.5 eV": 0.39}, "shares_at_the_fermi_level_percent": {"Y 4d": 42, "Al 3p": 33, "Cu 3d": 10, "the rest": 15}, "states_at_the_fermi_level_per_eV_per_atom_of_its_element": {"Y 4d": 0.7, "Cu 3d": 0.099, "Al 3p": 0.28}}, "structure": {"origin_choice": 2, "cell": {"a": 4.141, "b": 12.39, "c": 9.329}, "sites": [["Y", "2a", 0.25, 0.25, 0.2421], ["Y", "4e", 0.25, 0.5533, 0.2588], ["Cu", "2a", 0.25, 0.25, 0.7153], ["Cu", "4e", 0.25, 0.1387, 0.9577], ["Cu", "4e", 0.25, 0.5927, 0.6362], ["Al", "2b", 0.25, 0.75, 0.0736], ["Al", "2b", 0.25, 0.75, 0.4677], ["Al", "4e", 0.25, 0.0987, 0.5143], ["Al", "4e", 0.25, 0.568, 0.9183]], "relaxed_in": "r²SCAN", "starting_structure": "a calculated one from the Alexandria database"}, "ground_state": {"method": "r²SCAN", "program": "our DFT code", "energy_above_hull_meV_per_atom": 43, "magnetic_order": "none"}, "notes_on_the_results": {"notes": ["Within 1.5 eV of the Fermi level the density of states, per eV and atom and averaged over about 0.1 eV, is highest (0.56) at −1.25 eV. Within 1.5 eV of the Fermi level it is lowest (0.25) at +1.20 eV."]}, "run_times": {"this_property": ["Our DFT code, r²SCAN single point with density of states (28 atoms, 108 k-points, 672-point k-mesh for the density of states): 2.6 min on 16 vCPUs (Intel Xeon)."]}}